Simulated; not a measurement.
{"formula": "Zn3As2", "space_group": "P4_2/nmc", "property": "the band gap in LAK, TASK, mTASK or HLE17, semilocal stand-ins for a hybrid", "method": {"name": "a meta-GGA made for gaps, starting from the crystal as relaxed in r²SCAN", "program": "VASP 6.6.1", "settings": {"functional": "LAK"}, "run_in": "LAK", "in_general": "Each meta-GGA is self-consistent on the ground state's structure and magnetic order, without spin–orbit coupling. Against measured gaps, our mean signed errors for s–p semiconductors and for insulators over 4.5 eV were: TASK +0.1 and −0.5 eV, mTASK +0.4 and +0.5, LAK −0.2 and −2.4, HLE17 −0.3 and −1.7, and r²SCAN −0.6 and −2.5. All were low for oxides with empty d shells, and TASK averaged −0.7 in oxides and fluorides. VASP gives the levels, and our own scripts find the band edges. Any check in GPAW calls Libxc through a wrapper of our own for LAK and HLE17, and makes some of its PAW files afresh."}, "structure": {"origin_choice": 2, "cell": {"a": 8.316, "c": 11.736}, "sites": [["Zn", "8g", 0.25, 0.0302, 0.136], ["Zn", "8g", 0.25, 0.5029, 0.3951], ["Zn", "8g", 0.25, 0.5285, 0.8607], ["As", "4c", 0.75, 0.25, 0.0022], ["As", "4d", 0.25, 0.25, 0.4962], ["As", "8f", 0.002, 0.998, 0.25]], "relaxed_in": "r²SCAN", "starting_structure": "a calculated one from the Materials Project"}, "values": {"band_gap_in_LAK_in_eV": 0.41, "excess_of_the_least_direct_gap_over_the_band_gap_in_LAK_in_eV": 0}, "notes_on_the_results": {"notes": ["Band gap in LAK, by VASP, on the structure that r²SCAN gave: 0.41 eV, direct, at Γ.", "Band gap in r²SCAN itself, by our DFT code in the ground state: 0.22 eV, direct, at Γ."]}, "run_times": {"this_calculation": ["VASP, LAK ground state and band-edge search (40 atoms, 36 k-points): 43 min on 16 vCPUs (Intel Xeon)."]}}